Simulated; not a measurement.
{"formula": "RbGd2AgS4", "space_group": "Cmcm", "property": "electric field gradients and quadrupole couplings", "method": {"name": "r²SCAN+rVV10", "program": "dft", "known_error": "In our tests on 74 crystals, none a known magnet or with a U, 83 quadrupole couplings lay typically 10% from the measured ones, but small ones can be far off, and in four salts with nearly degenerate d orbitals Fe's Mössbauer splittings were mostly 1.6 to 3 times too large."}, "notes": ["The gradients are for atoms at rest. Vzz is the tensor's principal value of largest size. A coupling is the size of eQVzz/h, for the isotope's tabulated quadrupole moment Q (Stone, IAEA, INDC(NDS)-0833, 2021). A site's number counts its element's sites in the structure's order.", "Spin–orbit coupling is left out, which can move the gradients at and beside Gd. In our tests it moved some heavy elements' by next to nothing, and Bi's in Bi₂Se₃ by over half.", "The gradient at Gd is less sure than the known error says: in our tests on three metals, Gd's was 0.4 to 1.6 times the measured one.", "The gradients are those of the magnetic state, whose order, uneven filling of the orbitals or slight distortion can give a site a gradient or an asymmetry that the structure's symmetry forbids. Where it makes a site's atoms differ, the largest is given. An NQR line leaves out the hyperfine field of that order, which would split it.", "The remaining notes are on the crystal's structure and ground state.", "The gap in r²SCAN+rVV10 is typically 20 to 30% too narrow, by our tests.", "r²SCAN+rVV10 can choose the wrong magnetic order, or give one to a crystal that really has none."], "caution": "Some of these results are doubtful; see the notes after them.", "structure": {"cell": {"a": 4.083, "b": 13.677, "c": 14.185}, "sites": [["Rb", "4c", 0, 0.1149, 0.25], ["Ag", "4c", 0, 0.8352, 0.25], ["Gd", "8f", 0, 0.368, 0.0642], ["S", "4a", 0, 0, 0], ["S", "4c", 0, 0.4387, 0.25], ["S", "8f", 0, 0.2627, 0.6018]], "relaxed_in": "r²SCAN+rVV10", "starting_structure": "a calculated one, made by putting other elements into a structure from the Materials Project or the Crystallography Open Database and relaxing it with the learned potential PET-OMat"}, "values": {"sites": {"Rb": {"Vzz_1e21_V_per_m2": 1.21, "asymmetry": 0.67, "Vzz_axis": "along c", "isotope": "87Rb", "quadrupole_coupling_size_MHz": 3.9, "highest_NQR_line_MHz": 2.09}, "Ag": {"Vzz_1e21_V_per_m2": -3.85, "asymmetry": 0.55}, "Gd": {"Vzz_1e21_V_per_m2": 4.13, "asymmetry": 0.01, "isotope": "155Gd", "quadrupole_coupling_size_MHz": 127, "highest_NQR_line_MHz": 63.5}, "S1": {"Vzz_1e21_V_per_m2": -2.29, "asymmetry": 1.0, "isotope": "33S", "quadrupole_coupling_size_MHz": 3.84, "highest_NQR_line_MHz": 2.21}, "S2": {"Vzz_1e21_V_per_m2": 3.74, "asymmetry": 0.72, "isotope": "33S", "quadrupole_coupling_size_MHz": 6.28, "highest_NQR_line_MHz": 3.4}, "S3": {"Vzz_1e21_V_per_m2": 4.13, "asymmetry": 0.08, "isotope": "33S", "quadrupole_coupling_size_MHz": 6.92, "highest_NQR_line_MHz": 3.47}}}, "ground_state": {"method": "r²SCAN+rVV10", "program": "dft", "energy_above_hull_meV_per_atom": 13, "magnetic_order": "antiferromagnetic"}, "notes_on_the_results": {"notes": ["Where the asymmetry is near 1, Vzz's sign and axis say little."]}, "run_times": {"this_property": ["r²SCAN+rVV10 single point with electric field gradients (16 atoms, 96 k-points, spin-polarised): 85 s on 16 vCPUs (Intel Xeon)."]}}